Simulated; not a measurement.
{"formula": "In3GaAs4", "space_group": "P-43m", "property": "point defect", "of": {"defect": "Nd on In's site"}, "method": {"name": "HSE06 supercell at one k-point, with the atoms held where r²SCAN+rVV10 left them after a search in PBEsol, and corrected for its size, with the 4f electrons of Nd held in the core, as many as Nd³⁺ has", "program": "VASP 6.6.1, with our DFT code for the band gap and the permittivities, and pydefect 0.10.1 for the correction", "known_error": "This sort of defect wasn't checked systematically, but donors' levels deeper than 0.1 eV were 0.3 eV from measured ones on average, and anion vacancies' 0.5 eV; any level at which the 4f shell of Nd gains or loses an electron is missing, and so is any charge that needs one."}, "notes": ["Charges from +2 to −2 were calculated, in a supercell of 48 atoms whose images lie 10.3 Å apart. There, at one mean-value k-point, away from Γ, VASP relaxed 13 defect structures with PBEsol, and then, with r²SCAN+rVV10, the best at each charge that the defect held. A relaxation stops, often at its first step in the second functional, once it is predicted to gain under 4 meV more in the first or 8 meV in the second, and that gain is counted. One that runs out of steps may have up to 50 meV left. The size correction (after Kumagai and Oba) uses a static permittivity of 14.5, from our DFT code's perturbation theory with r²SCAN. That functional gives this crystal a direct gap of only 0.28 eV, so the permittivity is a rough one, from a coarse k-mesh that avoids the points of high symmetry.", "The 4f electrons of Nd are held in the core, so any band edge, level or trapping that they would bring is left out.", "An electron that might trap itself beside it wasn't sought. Only the nearest neighbours are listed, so longer bonds may be left out."], "caution": "The crystal's structure or ground state is in some doubt; see the notes after the results.", "structure": {"cell": {"a": 5.973}, "sites": [["In", "3c", 0, 0.5, 0.5], ["Ga", "1a", 0, 0, 0], ["As", "4e", 0.2395, 0.2395, 0.2395]], "relaxed_in": "r²SCAN+rVV10", "starting_structure": "an ordered model of a disordered alloy, made by putting other elements into a structure from the Materials Project or the Crystallography Open Database and relaxing it with the learned potential PET-OMat"}, "values": {"host_band_gap_eV": 0.58, "stable_charges": [0], "transition_levels": []}, "ground_state": {"method": "r²SCAN+rVV10", "program": "our DFT code", "energy_above_hull_meV_per_atom": 15, "magnetic_order": "none"}, "notes_on_the_results": {"notes": ["VASP then ran HSE06 on two of the defect's structures and on the perfect cell, with the atoms held. Those are the states that were stable in r²SCAN or might become so, and the hybrid hasn't tested any other charge. The valence-band top is the perfect cell's highest level, moved by r²SCAN's step from its k-point to the true top, and the gap of 0.6 eV is HSE06's by our DFT code.", "The defect is neutral at every Fermi level, with no level found in the gap. No positive state was found to be stable in the gap (though the crossing (+1/0) lies only 0.39 eV inside the valence band). No negative state was found to be stable in the gap.", "Counting from the valence-band top, the study from r²SCAN+rVV10's energies, in the same gap, has no level in the gap.", "At a charge of 0, it has 4 As at 2.83 Å, where In had 4 As at 2.62 Å.", "The remaining notes are on the crystal's structure and ground state.", "In r²SCAN+rVV10, a gap as narrow as this crystal's is often half the real one, or less."]}, "run_times": {"this_property": ["Our DFT code, r²SCAN single point, 2 runs (8 atoms): 9 s (54 k-points) and 15 s (256 k-points) on 4 vCPUs (Intel Xeon).", "Our DFT code, r²SCAN single point with band energies, 4 runs (8 atoms): from 9 s (5×5×5 k-mesh, bands at 4 k-points) to 16 s (108 k-points, bands at 51 k-points) on 4 vCPUs, summing to 47 s.", "Our DFT code, HSE06 single point with band energies, 2 runs (8 atoms, 5×5×5 k-mesh): 37 s (bands at 1 k-point) and 44 s (bands at 3 k-points) on 16 vCPUs (AMD EPYC).", "Our DFT code, r²SCAN DFPT permittivity and Born charges with their ground state (8 atoms, 54 k-points): 3.3 min on 4 vCPUs (Intel Xeon).", "Our DFT code, r²SCAN DFPT Γ-point phonons with their ground state (8 atoms, 54 k-points): 17 min on 4 vCPUs (Intel Xeon).", "pydefect, finite-size charge corrections, 17 runs: 2 to 4 s each on 4 vCPUs (Intel Xeon), summing to 37 s.", "Its runs, timed or not, include those on the perfect crystal, and the semilocal search for the defect's structures."]}}